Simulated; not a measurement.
{"formula": "BaCdAsF", "space_group": "P4/nmm", "property": "band gap", "method": {"name": "HSE06, without phonons or spin–orbit coupling, but for the values that name the coupling", "program": "dft", "known_error": "In our tests on 150 semiconductors to which it gave 1 to 4 eV, HSE06 missed the measured gap by 0.3 eV on average, and was up to about 1 eV too narrow in ionic ones."}, "notes": ["In our tests on 16 gaps under 4 eV, HSE06 with the coupling was 0.2 eV narrower than measured on average, and it can be 1 eV narrower in an ionic crystal."], "structure": {"origin_choice": 2, "cell": {"a": 4.426, "c": 9.58}, "sites": [["Ba", "2c", 0.25, 0.25, 0.3467], ["Cd", "2a", 0.75, 0.25, 0], ["As", "2c", 0.25, 0.25, 0.8237], ["F", "2b", 0.75, 0.25, 0.5]], "relaxed_in": "r²SCAN", "starting_structure": "a calculated one from the Materials Project"}, "values": {"band_gap_eV": 1.65, "gap_type": "direct", "valence_top_at": "Γ", "conduction_bottom_at": "Γ", "least_direct_gap_eV": 1.65, "band_gap_with_spin_orbit_eV": 1.56}, "ground_state": {"method": "r²SCAN", "program": "dft", "energy_above_hull_meV_per_atom": 0, "band_gap_eV": 1.31, "magnetic_order": "none"}, "notes_on_the_results": {"notes": ["The gap with spin–orbit coupling is HSE06's, less the 0.09 eV that the coupling takes from the gap in r²SCAN on this structure."]}, "run_times": {"this_property": ["HSE06 single point (8 atoms, 72 k-points): 17 s on 16 vCPUs (AMD EPYC).", "r²SCAN+SOC single point with band energies (8 atoms, 75 k-points, with a search for the band edges over many further k-points): 8 s on 16 vCPUs (AMD EPYC).", "Together these used 6.7 vCPU-minutes.", "Of these, the runs added for a study of the band edges with spin–orbit coupling (methods run: r²SCAN+SOC) used 2.1 vCPU-minutes.", "A calculation may also rest on runs that weren't added for it."]}}